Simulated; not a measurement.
{"formula": "BiTaO4", "space_group": "Cm", "property": "relaxed structure and formation energy", "method": {"name": "r²SCAN", "program": "dft", "known_error": "On oxides and halides in our tests, it missed measured formation enthalpies by 0.07 eV per atom and volumes by 1% on average. Its competing phases and elements may have used any of our builds. Put on one zero, their energies agreed within 0.13 meV per atom in nine of ten, but about one magnetic run in fifty ended in another state."}, "notes": ["A learned potential took the relaxation's first steps, and DFT finished it. No distortion of lower symmetry was looked for, except any that an order of spins or orbitals brings, so the crystal may be unstable against one.", "The values with spin–orbit coupling rest on a further run, with no atom moved. All the others leave it out. In our tests on four compounds of Pb, formation energies lay 0.12 eV per atom below measured enthalpies on average without the coupling, and 0.03 below with it.", "The hull is built from a list of measured and predicted phases of these elements, in the same method. Most of those were relaxed by a learned potential and then loosely by DFT, which in a few left the potential's cell as it was.", "In our tests the cohesive energies of 22 transition metals missed by 0.4 eV per atom on average, and a compound carries its elements' errors in proportion.", "Without spin–orbit coupling, which lowers free atoms of Tl, Pb, Bi and Po, the cohesive energy is too high.", "A label such as O1 counts that element's sites, in the structure's order.", "The formation energy is relative to rhombohedral Bi, bcc Ta and O₂ molecules.", "With spin–orbit coupling a gap in r²SCAN is usually too narrow, so it needn't be nearer the real one than the gap without."], "values": {"formation_energy_eV_per_atom": -2.34, "energy_above_hull_meV_per_atom": 87, "cohesive_energy_eV_per_atom": 5.94, "band_gap_eV": 3.33, "gap_is_direct": false, "least_direct_gap_eV": 3.88, "density_g_per_cm3": 8.23, "volume_Å3_per_atom": 15.27, "magnetic_order": "none", "formation_energy_with_spin_orbit_eV_per_atom": -2.263, "band_gap_with_spin_orbit_eV": 3.06, "least_direct_gap_with_spin_orbit_eV": 3.58, "dimensions_of_bonding": 3, "is_polar": true, "nearest_neighbours_Å": {"Ta–O": 1.84, "Bi–O": 2.12}, "neighbours": {"Bi": "5 O (4 at 2.12 to 2.36 and 1 at 2.85 Å) [3 more O at 3.33 to 3.38 Å]", "Ta": "6 O at 1.84 to 2.13 Å [TaO₆ octahedron, uneven bonds, angles 78 to 101°]", "O1": "1 Ta at 1.90 Å and 2 Bi at 2.12 and 2.85 Å", "O2": "2 Ta at 1.84 and 2.13 Å (180° apart)", "O3": "1 Ta at 2.08 Å and 2 Bi at 2.21 Å", "O4": "2 Ta at 2.01 Å (155° apart) and 1 Bi at 2.36 Å"}, "shortest_distances_of_other_pairs_Å": {"Bi–Ta": 3.42, "Bi–Bi": 3.92, "Ta–Ta": 3.92}, "lowest_mixture_of_other_formulas": [{"formula": "Bi4Ta2O11", "space_group": "P-1", "share_of_atoms": 0.654, "formation_energy_eV_per_atom": -2.099, "structure_is_from": "the Materials Project"}, {"formula": "BiTa7O19", "space_group": "P-6c2", "share_of_atoms": 0.346, "formation_energy_eV_per_atom": -2.953, "structure_is_from": "the Materials Project"}], "energy_above_that_mixture_meV_per_atom": 55}, "measured": ["Measured on BiTaO4 (phase not stated): band gap 2.7 eV.", "Measured on TaBiO4 (P-1): band gap 3.06 eV (powder, UV-vis diffuse reflectance).", "Measured on BiTaO4 (phase not stated): band gap 2.6 eV.", "Measured on BiTaO4 (P-1): band gap 2.77 eV (powder, UV-visible diffuse reflectance).", "Measured on BiTaO4 (phase not stated): density 9.149 g/cm³ (from XRD lattice parameters).", "Measured on TaBiO4 (Pnna): volume 13.72 Å³/atom (diffraction)."], "structure": {"cell": {"a": 11.804, "b": 3.92, "c": 3.974, "beta": 94.68}, "sites": [["Bi", "2a", 0, 0, 0], ["Ta", "2a", 0.2856, 0, 0.6418], ["O", "2a", 0.1245, 0, 0.6462], ["O", "2a", 0.2853, 0, 0.1779], ["O", "2a", 0.4601, 0, 0.7612], ["O", "2a", 0.8194, 0, 0.6981]], "relaxed_in": "r²SCAN", "before_relaxation": {"source": "a calculated one from the Alexandria database", "space_group": "Cm", "cell": {"a": 11.878, "b": 3.989, "c": 4.009, "beta": 97.02}, "sites": [["Bi", "2a", 0, 0, 0], ["Ta", "2a", 0.2793, 0, 0.6412], ["O", "2a", 0.1154, 0, 0.6233], ["O", "2a", 0.2739, 0, 0.1748], ["O", "2a", 0.4531, 0, 0.7737], ["O", "2a", 0.8112, 0, 0.6974]]}}, "notes_on_the_results": {"notes": ["Through its 5 O, Bi shares edges with 2 Ta, and corners with 4 Bi (Bi–O–Bi 105 to 125°) and 2 Ta. Through its 6 O, Ta shares edges with 2 Bi, and corners with 2 Bi and 4 Ta (Ta–O–Ta 155 to 180°).", "The crystal lies 87 meV per atom above another structure of this formula, a measured one (COD 1532721) in space group Pnna. That structure has a formation energy of −2.427 eV per atom and 13.9 Å³ per atom, and is listed with 24 atoms in its primitive cell. On its own mesh of k-points, that structure's gap is 3.5 eV in r²SCAN.", "No moments survive from a start with parallel spins.", "The band gap is indirect, from the zone-boundary point k = (1, 0, −0.5) to Γ. The least direct gap lies at a point near k = (1, 0.04, 0). Here k is in the reciprocal axes of the conventional cell.", "Without spin–orbit coupling, a wide gap in r²SCAN of an oxide of Bi is typically within about 10% of the measured edge of absorption."]}, "run_times": {"relaxation_and_ground_state": ["The learned potential PET-MAD, first guess at the structure, which DFT may not use (6 atoms): 13 s on 4 vCPUs (AMD EPYC).", "r²SCAN single point, 3 runs (6 atoms): from 5 s (60 k-points) to 15 s (420 k-points) on 4 vCPUs (AMD EPYC), summing to 28 s.", "r²SCAN relaxation (6 atoms, 100 k-points, 9 steps): 16 s on 4 vCPUs (AMD EPYC).", "r²SCAN single point with band energies, 2 runs (6 atoms, 100 k-points): 6 s (bands at 15 k-points) and 11 s (bands at 200 k-points) on 4 vCPUs (AMD EPYC).", "r²SCAN+SOC single point with band energies (6 atoms, 60 k-points, bands at 14 k-points): 8 s on 4 vCPUs (AMD EPYC).", "r²SCAN+SOC single point with band energies (6 atoms, 60 k-points, with a search for the band edges over many further k-points): 9 s on 16 vCPUs (AMD EPYC).", "Together these used 7.9 vCPU-minutes."]}}